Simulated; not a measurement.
{"title": "On bare amorphous HfO₂, one Hf atom takes 1 hfac", "sort": "removal by an acid", "process": "A model of a step in thermal atomic layer etching. Materials and reagents are varied systematically, so this pair needn't be a known or workable etch.", "surface": "bare amorphous HfO₂. The reacting atom is one of the top Hf atoms, chosen for its low coordination. It starts with 5 O as neighbours.", "notation": "Each energy is that of its equation's right side less the left, so it's negative where energy is released. What isn't in square brackets is a gas. hfac is hexafluoroacetylacetonate.", "series": [{"series": "On oxides, a metal atom takes 1 hfac", "what_changes": "the surface", "here": "bare amorphous HfO₂"}, {"series": "On bare amorphous HfO₂, one Hf atom takes 1 of an anionic ligand", "what_changes": "the ligand", "here": "hfac"}, {"series": "On bare amorphous HfO₂, one Hf atom takes one hfac after another", "what_changes": "their number", "here": 1}], "method": {"slab": "The slab was cut from a glass that the learned potential PET-MAD-S 1.6 quenched from the melt, and that r²SCAN+rVV10 relaxed to zero stress. Its lower part is held, and carries three split water molecules. That potential placed the water, and annealed the slab, and r²SCAN+rVV10 then chose among several forms. For this record DFT relaxed all but the 49 held atoms of the slab's 93 (Hf₂₈H₆O₅₉), in a periodic cell of 11.05 by 10.82 Å at 92° (1.19 nm²) that is 30 Å high.", "dft": "Plane-wave PAW DFT in our DFT code, with a cutoff of 570 eV (around which the plane waves fade out), the Γ point alone, Gaussian smearing of 0.02 eV and a dipole correction. Each gas is one molecule in a box, at the same cutoff. Structures were converged on r²SCAN+rVV10's own forces, to 0.03 eV/Å unless a doubt says otherwise, by our optimiser, in which a learned potential only chooses the next point. Each energy is then a single point with a search for lower electronic states, magnetic ones included. The values in HSE06-D3(BJ), rev-vdW-DF2, RPBE and ωB97M-V are such single points on r²SCAN+rVV10's structures, and not those methods' own minima or saddles. RPBE has no dispersion term, so can put a state that dispersion binds, as it does a large adsorbed molecule, far too high.", "search": "Each changed surface was searched with the potential PET-MAD-S 1.6, learned from r²SCAN without spin, with D3(BJ) added, in 480 relaxations from random starts, short hot dynamics, ligands placed anew, hops of anions and hops of protons. Only forms in which every ligand is whole and bonded to the reacting atom, and no other metal atom has moved by over 1.6 Å, were counted. Those counts include a deeper search, from new starts and with more moves of anions, for the surface with 1 hfac on its Hf atom and 1 H on its O atoms. Molecules' shapes and spins were searched with the learned potential OrbMol-v2. DFT relaxed the lowest one or few of each, and its own lowest is given. A lower form may exist."}, "known_errors": ["This sort missed our check against whether acetylacetone etches oxide powders continuously, a little or not at all, which tests only an order. Over 9 cases, the energy of an atom's whole removal from one flat face in r²SCAN+rVV10 put 7 of 20 like pairs (35%) in the measured order, where the mark was 75% and chance gives 50%. So these energies alone don't tell which oxides an acid etches. No other acid was tested. Split afterwards, 4 of 6 pairs of one valence were right, but only 3 of the other 14. The likely reason is that these energies lack the entropy of the gas that is used up, and so favour a metal that takes more ligands.", "A search with twice the effort and another seed led DFT to a form of one of the changed surfaces over 0.1 eV lower in 11 of 46 repeated cases (by up to 1.33 eV). Those repeats were made without any deeper search. On halides, slabs with 1.5 to 2.1 times the atoms changed 12 cases' energies by 0.076 eV on average (2.1% of their mean size), and by at most 0.22. VASP, on the same structures and where it found the same total moments, changed 26 cases' energies by 0.035 eV on average (1.3% of their mean size), and by at most 0.18. A finer k-mesh changed 24 cases' energies by 0.007 eV on average (0.2% of their mean size), and by at most 0.08.", "With two or more ligands on the atom, one search alone can miss a far lower form. ", "Molecules and crystals passed our check of the changes between like cases, against measured or tabulated enthalpies, which include the vibrations that these energies lack. r²SCAN+rVV10's mean errors, with their shares of the enthalpies' mean size, were 0.17 eV (5%) for 19 sublimations of halides, 0.10 eV (9%) for 13 gaseous dimers and adducts, 0.31 eV (33%) for 9 gas reactions that each exchange two to four F for Cl (half of it from InF₃ alone) and 0.33 eV (35%) for 4 reactions that form gaseous acetylacetonates. In the first two groups its values mostly lie above the enthalpies. On r²SCAN+rVV10's structures the four shares were 4, 8, 50 and 52% in HSE06-D3(BJ); 11, 10, 39 and 46% in rev-vdW-DF2; 43, 42, 41 and 53% in RPBE; 4, 5, 35 and 24% in ωB97M-V.", "Energies are electronic ones, extrapolated to no smearing, with no zero-point, thermal or entropy terms and no spin–orbit coupling. They hold for this slab and coverage, and the slab's size wasn't varied for this case.", "These are differences between minima. No barrier was calculated, nor any decomposition of the ligands, and each gas is the one written molecule, though some would condense or form larger ones."], "doubts": ["This is one patch of 1.2 nm² of one glass, whose sites differ from each other and from other patches'."], "values": [{"quantity": "energy to take up the last ligand from its acid", "definition": "[the starting surface] + Hhfac → [the surface with 1 hfac on its Hf atom and 1 H on its O atoms]", "eV": {"r²SCAN+rVV10": -3.4, "HSE06-D3(BJ)": -3.37, "rev-vdW-DF2": -2.92, "RPBE": -1.66, "ωB97M-V": -3.49}, "agreement": "The 4 methods with dispersion agree on the sign, and span 0.57 eV, or 17% of r²SCAN+rVV10's value. RPBE, without dispersion, has the same sign as r²SCAN+rVV10."}], "notes": ["In the search for the surface with 1 hfac on its Hf atom and 1 H on its O atoms, the learned potential met a form 1.35 eV below its own lowest, in which a ligand broke up or bonded to another atom than a metal's, and which DFT didn't calculate. That form was passed over, so the state may be metastable."], "states": {"about": "All of these are r²SCAN+rVV10's, unless a key names another method. An atom's number is its place in the cell, and a bonded neighbour is any atom within about 1.3 times the sum of the covalent radii. A slab's gap and edges are those of the whole thin slab at its k-points, surface states and underside included, so they aren't the material's own. The dipole is the whole cell's, and is positive where its positive end is on top. Numbers differ from state to state. Positions are those of the reacting atom, its ligands and their bonded neighbours, or of the atoms around a vacancy, with the vacuum along +z.", "each": [{"state": "the starting surface", "formula": "Hf₂₈H₆O₅₉", "bonded_neighbours_Å": {"Hf84": "O68 2.01, O83 2.01, O54 2.02, O81 2.06, O78 2.22"}, "bonds_that_tie_it_to_the_surface_Å": {"Hf84": [2.01, 2.01, 2.02, 2.06, 2.22]}, "bader_charges_e": {"Hf84": 2.67}, "gap_eV": {"r²SCAN+rVV10": 4.29, "HSE06-D3(BJ)": 5.35}, "band_edges_from_the_vacuum_eV": {"r²SCAN+rVV10": {"highest_filled": -7.09, "lowest_empty": -2.8}, "HSE06-D3(BJ)": {"highest_filled": -7.79, "lowest_empty": -2.43}}, "dipole_e_Å": -0.37, "positions_Å": "O54 0.50 6.81 13.90; O68 3.05 8.14 14.26; O78 0.85 4.96 15.83; O81 3.36 5.31 15.56; O83 0.99 8.44 15.93; Hf84 1.97 6.80 15.29"}, {"state": "the surface with 1 hfac on its Hf atom and 1 H on its O atoms", "formula": "Hf₂₈C₅H₈O₆₁F₆", "other_starts_relaxed_by_dft_lie_higher_by_eV": [0.09], "bonded_neighbours_Å": {"Hf84": "O81 2.04, O68 2.06, O106 2.11, O78 2.11, O83 2.13, O54 2.14", "H108": "O82 0.96"}, "bonds_that_tie_it_to_the_surface_Å": {"Hf84": [2.04, 2.06, 2.11, 2.13, 2.14]}, "ligands'_bonds_to_metal_atoms_Å": ["hfac: O94–Hf79 2.12, O106–Hf84 2.11"], "rise_from_its_starting_place_Å": 0.11, "bader_charges_e": {"Hf84": 2.74, "O94": -1.25, "O106": -1.25, "sum over the ligands": -0.77}, "gap_eV": {"r²SCAN+rVV10": 2.56, "HSE06-D3(BJ)": 3.61}, "band_edges_from_the_vacuum_eV": {"r²SCAN+rVV10": {"highest_filled": -6.77, "lowest_empty": -4.21}, "HSE06-D3(BJ)": {"highest_filled": -7.48, "lowest_empty": -3.87}}, "dipole_e_Å": -0.17, "positions_Å": "O54 0.48 6.85 13.91; O68 3.06 8.13 14.25; O78 0.89 5.02 15.74; Hf79 1.90 3.25 15.12; O81 3.47 5.32 15.28; O82 3.12 10.68 16.70; O83 1.04 8.60 15.84; Hf84 2.03 6.76 15.39; O94 2.06 3.27 17.24; C95 2.15 3.60 18.44; C96 1.89 2.40 19.38; F97 0.70 1.86 19.08; F98 2.82 1.45 19.19; F99 1.89 2.71 20.68; C100 2.47 4.82 19.06; C101 2.66 6.11 18.58; C102 3.19 7.17 19.58; F103 4.37 7.62 19.16; F104 3.34 6.71 20.83; F105 2.34 8.21 19.63; O106 2.46 6.63 17.45; H107 2.61 4.73 20.13; H108 2.59 10.62 17.50"}, {"state": "Hhfac", "formula": "C₅H₂O₂F₆", "bonded_neighbours_Å": {"H1": "O14 1.01"}, "bader_charges_e": {"H1": 0.65, "O14": -1.16}}]}, "run_times": ["r²SCAN+rVV10 relaxation in our DFT code, with the learned potential PET-MAD choosing the steps, 3 runs (93 to 108 atoms): 36 to 163 s each on 16 vCPUs (AMD EPYC).", "r²SCAN+rVV10 single point in our DFT code, with a search for lower electronic states, 3 runs (93 to 108 atoms): 105 to 111 s each on 16 vCPUs (AMD EPYC).", "search for low forms with the learned potential PET-MAD and D3(BJ), 4 runs (96 to 108 atoms): 1,387 to 2,552 s each on 16 vCPUs (AMD EPYC, Intel Xeon).", "search for low forms with the learned potential PET-MAD and D3(BJ) (93 atoms): 1,671 s on 32 vCPUs (AMD EPYC).", "rev-vdW-DF2 single point in our DFT code, with a search for lower electronic states, 2 runs (93 to 108 atoms): 45 to 52 s each on 16 vCPUs (AMD EPYC).", "RPBE single point in our DFT code, with a search for lower electronic states, 2 runs (93 to 108 atoms): 38 to 65 s each on 16 vCPUs (AMD EPYC).", "HSE06-D3(BJ) single point in our DFT code, with a search for lower electronic states, 2 runs (93 to 108 atoms): 17 to 22 s each on one H200.", "ωB97M-V single point in our DFT code, with a search for lower electronic states, 2 runs (93 to 108 atoms): 42 to 49 s each on one H200.", "search for a molecule's low forms with the learned potential OrbMol-v2 (15 atoms): 82 s on 8 vCPUs (AMD EPYC).", "r²SCAN+rVV10 relaxation of a molecule in our DFT code, with the learned potential OrbMol-v2 choosing the steps (15 atoms): 27 s on 16 vCPUs (AMD EPYC).", "r²SCAN+rVV10 single point of a molecule in our DFT code, with a search for lower electronic states (15 atoms): 29 s on 16 vCPUs (AMD EPYC).", "rev-vdW-DF2 single point of a molecule in our DFT code, with a search for lower electronic states (15 atoms): 20 s on 16 vCPUs (AMD EPYC).", "RPBE single point of a molecule in our DFT code, with a search for lower electronic states (15 atoms): 13 s on 16 vCPUs (AMD EPYC).", "HSE06-D3(BJ) single point of a molecule in our DFT code, with a search for lower electronic states (15 atoms): 19 s on one H200.", "ωB97M-V single point of a molecule in our DFT code, with a search for lower electronic states (15 atoms): 22 s on one H200."]}